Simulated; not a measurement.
{"formula": "BaLu2S4", "space_group": "Pnma", "property": "lattice thermal conductivity", "of": {"temperature_K": 300}, "method": {"name": "the phonons' Boltzmann equation with three-phonon, four-phonon and isotope scattering, and wave-like tunnelling between branches, on forces from r²SCAN", "program": "The DFT code, phono3py 4.13 and FourPhonon 1.3, with our own scripts for the force constants", "known_error": "In our test of r²SCAN near 300 K on 44 crystals that are bonded in three dimensions, it lay typically 13% above single crystals' measured values and 50% above polycrystals', and one in ten was off by a factor of 2."}, "notes": ["The conductivity is a mean over directions, for the perfect lattice as it is at 0 K, whether or not that survives to this temperature.", "The force constants were fitted to the forces in 50 randomly displaced supercells, with Born charges found by perturbation theory with r²SCAN.", "The strongest bonds set the cubic forces' share, which says little of a loosely held atom.", "The carriers' medians are weighted by the heat that each mode carries, and that of the free path needn't be the product of the other two. These medians follow whichever modes still carry the heat, so more scattering can raise them.", "Branches are counted from the lowest at each wavevector.", "The phonons' mesh has 195 wavevectors, and a listed mode's share of the heat is that of all its equivalent wavevectors together. The modes nearest Γ also stand for the longer waves that the mesh misses, so their shares, and those of the lowest frequencies, depend on the mesh.", "Tunnelling between branches is in the conductivity, and is left out of the shares of the heat and of the medians.", "An element's sites are numbered in the order in which the structure lists them.", "Wavevectors q are in the reciprocal axes of the conventional cell.", "The remaining notes are on the crystal's structure and ground state.", "The gap in r²SCAN is typically 20 to 30% too narrow, by our tests."], "structure": {"cell": {"a": 12.17, "b": 3.959, "c": 14.304}, "sites": [["Ba", "4c", 0.241, 0.25, 0.1631], ["Lu", "4c", 0.064, 0.25, 0.3914], ["Lu", "4c", 0.0794, 0.25, 0.8994], ["S", "4c", 0.0819, 0.25, 0.5756], ["S", "4c", 0.2941, 0.25, 0.8426], ["S", "4c", 0.3787, 0.25, 0.5235], ["S", "4c", 0.4757, 0.25, 0.2833]], "relaxed_in": "r²SCAN", "starting_structure": "a measured one from the Crystallography Open Database"}, "values": {"conductivity_W_per_m_K": 3.7, "conductivity_by_axis_W_per_m_K": {"a": 2.9, "b": 5.4, "c": 2.8}, "isotopically_pure_conductivity_W_per_m_K": 3.7, "conductivity_in_100_nm_grains_W_per_m_K": 2.3, "conductivity_by_axis_within_one_100_nm_grain_W_per_m_K": {"a": 1.7, "b": 3.5, "c": 1.8}, "frequency_below_which_heat_is_carried_in_100_nm_grains_cm-1": {"50%": 57, "90%": 111}, "percent_of_heat_by_the_lowest_three_branches_in_100_nm_grains": 38, "lattice_thermal_diffusivity_mm2_per_s": 2.4, "isochoric_heat_capacity_MJ_per_m3_K": 1.57, "heat_carriers": {"median_free_path_nm": 49, "median_speed_km_per_s": 2.2, "median_lifetime_ps": 20, "percent_of_heat_capacity_that_carries_half_the_heat": 0.81}, "frequency_below_which_heat_is_carried_cm-1": {"50%": 42, "90%": 101}, "percent_of_heat_by_frequency_cm-1": {"0 to 40": 47, "40 to 60": 21, "60 to 80": 13, "80 to 100": 8, "100 to 120": 6, "over 120": 5}, "percent_of_heat_by_branch": {"1": 19, "2": 19, "3": 16, "4": 4, "5": 8, "6": 3, "7 to 84": 32}, "modes_that_carry_the_most_heat": [{"branch": 3, "at": "q = (0, 1/13, 0)", "equivalent_wavevectors": 2, "frequency_cm-1": 30, "speed_km_per_s": 4.5, "lifetime_ps": 93, "percent_of_heat": 5.9}, {"branch": 3, "at": "q = (1/5, 1/13, 0)", "equivalent_wavevectors": 4, "frequency_cm-1": 37, "speed_km_per_s": 4.2, "lifetime_ps": 34, "percent_of_heat": 3.1}, {"branch": 3, "at": "q = (1/5, 0, 0)", "equivalent_wavevectors": 2, "frequency_cm-1": 24, "speed_km_per_s": 4.2, "lifetime_ps": 68, "percent_of_heat": 3.0}, {"branch": 2, "at": "q = (0, 1/13, 1/3)", "equivalent_wavevectors": 4, "frequency_cm-1": 25, "speed_km_per_s": 2.3, "lifetime_ps": 77, "percent_of_heat": 2.5}, {"branch": 5, "at": "q = (0, 1/13, 1/3)", "equivalent_wavevectors": 4, "frequency_cm-1": 46, "speed_km_per_s": 4.3, "lifetime_ps": 22, "percent_of_heat": 2.3}, {"branch": 2, "at": "q = (1/5, 1/13, 1/3)", "equivalent_wavevectors": 8, "frequency_cm-1": 29, "speed_km_per_s": 2.4, "lifetime_ps": 40, "percent_of_heat": 2.3}, {"branch": 2, "at": "q = (1/5, 1/13, 0)", "equivalent_wavevectors": 4, "frequency_cm-1": 22, "speed_km_per_s": 2.5, "lifetime_ps": 71, "percent_of_heat": 2.3}, {"branch": 5, "at": "q = (1/5, 0, 1/3)", "equivalent_wavevectors": 4, "frequency_cm-1": 42, "speed_km_per_s": 3.7, "lifetime_ps": 27, "percent_of_heat": 2.3}], "heat_capacity_weighted_anharmonic_linewidth_percent_of_frequency": 1.6, "cubic_forces_at_classical_thermal_displacements_percent_of_harmonic": 17, "four_phonon_percent_of_heat_carrying_phonons_scattering": 4, "tunnelling_percent_of_conductivity": 5}, "ground_state": {"method": "r²SCAN", "program": "dft", "energy_above_hull_meV_per_atom": 0, "magnetic_order": "none"}, "notes_on_the_results": {"notes": ["The conductivity would be 4% higher without four-phonon scattering, and 1% lower in the relaxation-time approximation.", "Our own correction for the longest sound waves, which phono3py's mesh samples poorly, gives 15% of the conductivity.", "The grains' walls are taken to scatter every phonon. The conductivity in grains includes 0.18 W/(m K) of tunnelling, which was calculated again with the walls' scattering added to the modes' widths. The values by axis within one grain include tunnelling.", "Tunnelling isn't calculated again for the mean values without four-phonon scattering and with one isotope of each element, but is held at 0.18 W/(m K).", "By the fitted force constants, the lowest optical mode at Γ is 47 cm⁻¹, moving the atoms mostly along a, with 64% of its kinetic energy on Lu (39% on Lu1 and 24% on Lu2), 22% on Ba and 15% on S; and the lowest mode of the waves that double the cell, at q = (0, 0, 1/2), is 27 cm⁻¹, moving the atoms mostly along a, with 58% of its kinetic energy on Lu (30% on Lu1 and 28% on Lu2), 22% on Ba and 19% on S. Under 40 cm⁻¹ the fit can be off by tens of cm⁻¹, and can hide a weak instability. A mode can be low because its atoms are heavy, so these shares needn't show which atom is held most loosely.", "A separate calculation of its harmonic spectrum, by frozen waves, found no imaginary mode at its own wavevectors."]}, "run_times": {"this_property": ["Drawing of randomly displaced supercells: 2 s on 4 vCPUs (AMD EPYC).", "r²SCAN single point, 54 runs: from 16 s (84 atoms, 5 k-points) to 3.7 min (140 atoms, 4 k-points) on 16 vCPUs, summing to 53 min.", "r²SCAN DFPT permittivity and Born charges with their ground state (28 atoms, 24 k-points, further k-points of its own for the field's response): 3.4 min on 16 vCPUs (Intel Xeon).", "phono3py and FourPhonon, phonon Boltzmann transport with three-phonon scattering and randomly sampled four-phonon processes, after a fit of force constants to given forces (28 atoms, 195 three-phonon q-points): 7.5 min on 16 vCPUs (AMD EPYC).", "Together these used 17 vCPU-hours."]}}